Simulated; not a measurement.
{"formula": "CrN", "space_group": "Pmmn", "property": "relaxed structure and ground state", "method": {"name": "RPBE", "program": "dft", "in_general": "The crystal is relaxed with density functional theory in a plane-wave PAW code, using RPBE, a GGA functional, with spin. DFT starts from a learned potential's guess (PET-MAD or PET-OMat) where that lies near the starting structure, and from the starting structure too where the guess goes far. A few collinear magnetic orders are tried wherever a moment survives, and the relaxation keeps the starting symmetry unless such an order lowers it. All this is at 0 K, for perfectly ordered crystals, without zero-point energy, spin–orbit coupling, a Hubbard U or long-range dispersion forces."}, "values": {"volume_Å3_per_atom": 9.0, "density_g_per_cm3": 6.09, "formation_energy_eV_per_atom": -0.344, "band_gap_eV": 0.0, "magnetic_order": "antiferromagnetic", "net_spin_moment_μB_per_formula_unit": 0.0, "largest_atomic_spin_moment_μB": 2.15}, "structure": {"origin_choice": 2, "cell": {"a": 3.017, "b": 4.136, "c": 2.887}, "sites": [["Cr", "2a", 0.25, 0.25, 0.2099], ["N", "2b", 0.25, 0.75, 0.2825]], "relaxed_in": "RPBE", "starting_structure": "a measured one from the Crystallography Open Database", "before_relaxation": {"space_group": "Fm-3m", "cell": {"a": 4.148}, "sites": [["Cr", "4a", 0, 0, 0], ["N", "4b", 0.5, 0.5, 0.5]]}}, "measured": ["Measured at an unlisted temperature, in space group Fm-3m: a = 4.148 Å (Nolze et al., Mineralogical Magazine, 2006; COD 9016422). The relaxed volume is 0.9% larger. The relaxed crystal is less symmetric than the measured one: its cell's shape differs by strains of up to 2.5%, and its atoms are displaced by up to 0.12 Å. The measured crystal has half as many atoms in its primitive cell."], "notes_on_the_results": {"notes": ["Relaxed CrN: space group Pmmn, 4 atoms in the primitive cell, 9.00 Å³ per atom, 6.09 g/cm³", "The crystal began in space group Fm-3m with 2 atoms in the primitive cell, and lost some of that symmetry.", "Neighbours: Cr has 6 N (2 at 2.07, 2 at 2.08 and 2 at 2.10 Å) and 12 Cr at 2.83 to 3.06 Å [CrN₆ octahedron, angles 86 to 94°]. N has 6 Cr (2 at 2.07, 2 at 2.08 and 2 at 2.10 Å).", "Formation energy: −0.344 eV per atom, from antiferromagnetic bcc Cr (space group Im-3m) and N₂ molecules.", "Magnetism: antiferromagnetic, with no net moment. Spins are opposed in all of the Cr–Cr pairs at 2.83 Å and in all at 2.89 Å. The spins form (001) layers 1.2 to 1.7 Å apart, two up and two down. In the usual cubic axes of the undistorted crystal, they are (110) layers. The pairs that N bridges at over 140° are Cr–N–Cr at 4.14 Å (168°), all parallel; and Cr–N–Cr at 4.18 Å (179°), all opposed. The moments within atomic spheres, whose radii are about 0.4 of each atom's shortest bond and so grow with it, are Cr ±2.15 μB.", "This is the lowest state found from 17 collinear starts. On the structure relaxed from parallel spins, rougher runs with fewer k-points give the states these energies in meV per Cr, by the share of Cr–Cr pairs that are opposed: 2/3 at 2.97 Å and 1/3 at 4.20 Å, −222; 7/12 at 2.97 Å and half at 4.20 Å, −197; half at 2.97 Å and all at 4.20 Å, −192; this order (half at 2.97 Å and 2/3 at 4.20 Å), −190; parallel, 0. With each relaxed and with the full k-points, this state lies 272 meV per Cr below parallel spins. The order that is lowest in the list was relaxed too, and ended clearly higher. The list leaves out further states, from −184 up.", "By our own fit to the orders' energies, the Cr–Cr pairs at 2.97 Å favour opposed spins, yet this order has half of them parallel. So a non-collinear order, which this search leaves out, is likely to be lower on the undistorted crystal, although this order's distortion can make up for that.", "Band gap (RPBE): none, as the valence and conduction bands overlap, by at least 0.29 eV. The density of states at the Fermi level, averaged over about 0.1 eV, is 0.13 per eV per atom."]}, "run_times": {"this_calculation": ["RPBE single point, 22 runs: from 1 s (2 atoms, 8×8×8 k-mesh, spin-polarised) to 58 s (8 atoms, 864 k-points, spin-polarised, light settings) on 4 vCPUs (Intel Xeon), summing to 2.5 min.", "RPBE single point, 3 runs (8 atoms, spin-polarised): from 5 s (1,024 k-points, light settings) to 45 s (3,456 k-points) on 16 vCPUs (Intel Xeon), summing to 57 s.", "RPBE relaxation, 4 runs (spin-polarised): from 15 s (2 atoms, 17×17×17 k-mesh, 7 steps) to 44 s (4 atoms, 1,323 k-points, 8 steps) on 4 vCPUs (Intel Xeon), summing to 97 s.", "RPBE relaxation, 4 runs (spin-polarised): from 11 s (8 atoms, 675 k-points, 7 steps) to 30 s (8 atoms, 500 k-points, 10 steps) on 16 vCPUs (Intel Xeon), summing to 82 s.", "RPBE single point with band energies, 4 runs (8 atoms, 3,456 k-points, spin-polarised): from 26 s to 31 s (both of those: bands at 789 k-points) on 16 vCPUs (Intel Xeon), summing to 1.9 min.", "Together these used 83 vCPU-minutes."]}}